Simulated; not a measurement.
{"formula": "BiSeBr", "space_group": "P6_3mc", "property": "relaxed structure and formation energy", "method": {"name": "r²SCAN+rVV10", "program": "dft", "known_error": "On layered crystals in our tests, it missed measured formation enthalpies by 0.08 eV per atom and volumes by 1.9% on average. Its competing phases and elements may have used any of our builds. Put on one zero, their energies agreed within 0.13 meV per atom in nine of ten, but about one magnetic run in fifty ended in another state."}, "notes": ["A learned potential took the relaxation's first steps, and DFT finished it. No distortion of lower symmetry was looked for, except any that an order of spins or orbitals brings, so the crystal may be unstable against one.", "The values with spin–orbit coupling rest on a further run, with no atom moved. All the others leave it out. In our tests on four compounds of Pb, formation energies lay 0.12 eV per atom below measured enthalpies on average without the coupling, and 0.03 below with it.", "The hull is built from a list of measured and predicted phases of these elements, in the same method. Most of those were relaxed by a learned potential and then loosely by DFT, which in a few left the potential's cell as it was.", "Without spin–orbit coupling, which lowers free atoms of Tl, Pb, Bi and Po, the cohesive energy is too high.", "The formation energy is relative to rhombohedral Bi, trigonal Se and solid Br₂.", "Without spin–orbit coupling, the gap in r²SCAN+rVV10 of a compound of Pb, Bi or Po can be far wider than the real one, as it is in PbTe and Bi₂Te₃.", "With spin–orbit coupling a gap in r²SCAN+rVV10 is usually too narrow, so it needn't be nearer the real one than the gap without."], "structure": {"cell": {"a": 4.126, "c": 12.862}, "sites": [["Bi", "2b", "1/3", "2/3", 0], ["Se", "2b", "1/3", "2/3", 0.3801], ["Br", "2a", 0, 0, 0.1501]], "relaxed_in": "r²SCAN+rVV10", "before_relaxation": {"source": "a calculated one from the Alexandria database", "space_group": "P6_3mc", "cell": {"a": 4.183, "c": 14.292}, "sites": [["Bi", "2b", "1/3", "2/3", 0], ["Se", "2b", "1/3", "2/3", 0.3914], ["Br", "2a", 0, 0, 0.1343]]}}, "values": {"formation_energy_eV_per_atom": -0.626, "energy_above_hull_meV_per_atom": 7, "cohesive_energy_eV_per_atom": 2.87, "band_gap_eV": 1.56, "gap_is_direct": false, "least_direct_gap_eV": 1.6, "density_g_per_cm3": 6.44, "volume_Å3_per_atom": 31.6, "magnetic_order": "none", "formation_energy_with_spin_orbit_eV_per_atom": -0.532, "band_gap_with_spin_orbit_eV": 0.76, "least_direct_gap_with_spin_orbit_eV": 0.78, "dimensions_of_bonding": 2, "is_polar": true, "nearest_neighbours_Å": {"Bi–Se": 2.84, "Bi–Br": 3.07}, "neighbours": {"Bi": "3 Se at 2.84 Å and 3 Br at 3.07 Å [BiSe₃Br₃ octahedron, angles 85 to 93°]", "Se": "3 Bi at 2.84 Å", "Br": "3 Bi at 3.07 Å"}, "lowest_mixture_of_other_formulas": [{"formula": "Bi3Se4Br", "space_group": "C2/m", "share_of_atoms": 0.593, "formation_energy_eV_per_atom": -0.507, "structure_is_from": "the Materials Project"}, {"formula": "Bi3SeBr7", "space_group": "P3m1", "share_of_atoms": 0.407, "formation_energy_eV_per_atom": -0.758, "structure_is_from": "Alexandria"}], "energy_above_that_mixture_meV_per_atom": -16}, "measured": ["Measured on BiSeBr (Pnma): density 6.94 g/cm³ (298 K, X-ray).", "Measured on BiSeBr (Pnma): optical gap 1.54 eV (light polarised E perpendicular to c).", "Measured on BiSeBr (Pnma): optical gap 1.5 eV (light polarised E parallel to c).", "Measured on BiSeBr (Pnma): smallest direct gap 1.54 eV (film, room-temperature photoluminescence peak)."], "notes_on_the_results": {"notes": ["Through its 3 Se and 3 Br, Bi shares edges with 6 Bi.", "The strongest bonds, judged by their lengths, form layers, and the shortest contact between those is Se–Br at 3.80 Å.", "The crystal lies 7 meV per atom above another structure of this formula, one from the Materials Project in space group Pnma. That structure has a formation energy of −0.633 eV per atom and 29.8 Å³ per atom, and is listed with 12 atoms in its primitive cell. On its own mesh of k-points, that structure's gap is 1.9 eV in r²SCAN+rVV10. The Materials Project or the COD lists a sample in that space group.", "No moments survive from a start with parallel spins.", "The band gap is indirect, from a point near k = (0.07, 0, 0) to Γ. At their nearest, the two edges' k-points lie 0.12 Å⁻¹ apart. The least direct gap lies at Γ. Here k is in the reciprocal axes of the conventional cell."]}, "run_times": {"relaxation_and_ground_state": ["The learned potential PET-MAD, first guess at the structure, which DFT may not use (6 atoms): 9 s on 4 vCPUs (Intel Xeon).", "r²SCAN+rVV10 single point, 2 runs (6 atoms): 9 s (50 k-points) and 10 s (72 k-points, spin-polarised) on 4 vCPUs (Intel Xeon).", "r²SCAN+rVV10 relaxation, 2 runs (6 atoms): 17 s (243 k-points, 6 steps) and 31 s (72 k-points, 7 steps) on 4 vCPUs (Intel Xeon).", "r²SCAN+rVV10 single point with band energies, 2 runs (6 atoms, 72 k-points): 9 s (bands at 48 k-points) and 11 s (bands at 13 k-points) on 4 vCPUs (Intel Xeon).", "r²SCAN+rVV10+SOC single point with band energies (6 atoms, 50 k-points, bands at 9 k-points): 14 s on 4 vCPUs (Intel Xeon).", "r²SCAN+rVV10+SOC single point with band energies (6 atoms, 50 k-points, with a search for the band edges over many further k-points): 9 s on 16 vCPUs (Intel Xeon).", "Together these used 9.7 vCPU-minutes."]}}